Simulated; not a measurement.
{"formula": "Ag2TeS", "space_group": "Cm", "property": "orbital make-up of the electronic states", "method": {"name": "r²SCAN+rVV10, with Löwdin's projections of the states", "program": "our DFT code", "known_error": "In our tests on 61 crystals, our DFT code and VASP agreed within 0.05 eV on a centre and 1 point on a share nine times in ten, but another choice of orbitals often changes a share by 10 to 60% of itself, and typically moves a centre by 0.1 eV, or by 0.3 for an early metal's d and 0.7 for a metal's p."}, "notes": ["Our DFT code projects the states on free atoms' orbitals, made orthogonal by Löwdin's method, and our own script averages over energy, so counts and shares are approximate.", "A shell's centre is the mean energy of the middle 80% of its filled states, over all its element's atoms, and its marks are the means around their 10% and 90% points. Its count includes its share of the bonds, so a formally empty shell has one too.", "Energies are from the valence-band top, and states are counted down to −12 eV, or −17 for Te 5s, Te 5p and S 3p. A shell may have gaps between its marks, so its centre is a mean and needn't be a level. Weight in a distant band can pull a mark far out, and the centre too.", "The shares of the highest filled and the lowest empty state are means over any states that are degenerate with them. Those within 0.3 eV can differ, since a flatter band nearby can outweigh that state.", "The rest of the states lies in shells that aren't named, such as most elements' outer s, or in no orbital, as between the atoms. Most metals' empty p shells aren't projected on, so their neighbours' counts and shares take in part of that weight.", "These states are calculated without spin–orbit coupling, which would split Te 5p, and could mix or swap the make-up of the band edges.", "The remaining notes are on the crystal's structure and ground state.", "r²SCAN+rVV10 puts Cu's and Ag's filled d levels too high, so such a compound's gap is typically 0.6 to 1.1 eV too narrow, and can close.", "With spin–orbit coupling a gap in r²SCAN+rVV10 is usually too narrow, so it needn't be nearer the real one than the gap without."], "values": {"filled_shells": {"Ag 4d": {"electrons_per_atom": 9.8, "centre_eV": -4.08, "lower_mark_eV": -5.3, "upper_mark_eV": -2.8}, "Te 5s": {"electrons_per_atom": 1.9, "centre_eV": -11.29, "lower_mark_eV": -14.1, "upper_mark_eV": -6.8}, "Te 5p": {"electrons_per_atom": 4.2, "centre_eV": -3.09, "lower_mark_eV": -5.9, "upper_mark_eV": -0.6}, "S 3p": {"electrons_per_atom": 4.6, "centre_eV": -3.51, "lower_mark_eV": -6.0, "upper_mark_eV": -1.0}}, "shares_within_0.3_eV_of_the_valence_band_top_percent": {"Te 5p": 47, "Ag 4d": 21, "S 3p": 19, "Te 5s": 1, "the rest": 12}, "shares_within_0.3_eV_of_the_conduction_band_bottom_percent": {"Te 5p": 36, "S 3p": 27, "Ag 4d": 3, "Te 5s": 2, "the rest": 33}, "shares_of_the_highest_filled_state_percent": {"Te 5p": 50, "Ag 4d": 24, "S 3p": 19, "the rest": 7}, "shares_of_the_lowest_empty_state_percent": {"Te 5p": 36, "S 3p": 27, "Te 5s": 2, "Ag 4d": 1, "the rest": 35}}, "structure": {"cell": {"a": 5.667, "b": 7.648, "c": 4.402, "beta": 102.27}, "sites": [["Ag", "4b", 0, 0.2316, 0], ["Te", "2a", 0.4855, 0, 0.6043], ["S", "2a", 0.0444, 0, 0.3871]], "relaxed_in": "r²SCAN+rVV10", "starting_structure": "a calculated one from the Alexandria database"}, "ground_state": {"method": "r²SCAN+rVV10", "program": "our DFT code", "energy_above_hull_meV_per_atom": 50, "magnetic_order": "none"}, "run_times": {"this_property": ["Our DFT code, r²SCAN+rVV10 single point with density of states (4 atoms, 7×7×7 k-mesh, 13×13×13 k-mesh for the density of states): 28 s on 16 vCPUs (Intel Xeon)."]}}